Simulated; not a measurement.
{"formula": "Cu4SnP10", "space_group": "R3m", "property": "point defect", "of": {"defect": "C on P's site", "site": ["P", "3a", 0, 0, 0.873]}, "method": {"name": "r²SCAN supercell at one k-point, searched from several starting structures in PBEsol, corrected for its size, and set against HSE06's band edges", "program": "VASP 6.6.1, with our DFT code for the band edges and the permittivity, and pydefect 0.10.1 for the correction", "known_error": "Twenty-four acceptors' levels were 0.26 eV from measured ones on average, and mostly too deep; formation energies were 0.5 eV off for Schottky and Frenkel pairs, nearly all in halides, and a like calculation of neutral oxygen vacancies was 0.8 eV off."}, "notes": ["Only the nearest neighbours are listed, so longer bonds may be left out."], "structure": {"cell": {"a": 7.276, "c": 17.762}, "sites": [["Cu", "3a", 0, 0, 0], ["Cu", "9b", 0.1632, 0.8368, 0.2067], ["Sn", "3a", 0, 0, 0.4279], ["P", "3a", 0, 0, 0.873], ["P", "9b", 0.1631, 0.8369, 0.832], ["P", "9b", 0.1647, 0.8353, 0.7092], ["P", "9b", 0.1713, 0.8287, 0.3326]], "relaxed_in": "r²SCAN", "starting_structure": "a calculated one from the Materials Project"}, "values": {"host_band_gap_eV": 1.04, "stable_charges": [0, -1], "transition_levels": [{"charges": "0/-1", "above_valence_band_eV": 0.02, "below_conduction_band_eV": 1.02, "kind": "shallow acceptor"}], "formation_energy_with_fermi_level_at_valence_band_top_eV": {"+1": 2.86, "0": 2.47, "-1": 2.49}, "formation_energy_with_fermi_level_in_mid_gap_eV": 1.97, "growth_for_these_energies": {"favours_the_defect": "most", "chemical_potentials_from_elements_at_0_K_eV": {"C": 0.0, "P": -0.24}, "in_equilibrium_with": ["elemental C", "elemental Sn", "solid Cu₂P from Alexandria"]}}, "ground_state": {"method": "r²SCAN", "program": "our DFT code", "energy_above_hull_meV_per_atom": 0, "magnetic_order": "none"}, "notes_on_the_results": {"notes": ["Charges from +1 to −1 were calculated, in a supercell of 60 atoms whose images lie 10.3 Å apart. There, at one mean-value k-point, away from Γ, VASP relaxed twelve defect structures with PBEsol, and then, with r²SCAN, the best at each charge that the defect held. A relaxation stops, often at its first step in the second functional, once it is predicted to gain under 4 meV more in the first or 8 meV in the second, and that gain is counted. One that runs out of steps may have up to 50 meV left. The size correction (after Kumagai and Oba) uses a static permittivity of 15.1 to 16.4 by axis. Of three sites it is on the one that is lowest at a charge of −1, by 0.20 and 0.33 eV in PBEsol. Its other charges were started only there, and on another site its levels may differ. Of the four sites that P has, only three were calculated.", "Aligned by the mean electrostatic potential, HSE06's valence-band top lies 0.39 eV below r²SCAN's, and its conduction-band bottom 0.05 eV above r²SCAN's, whose gap is 0.60 eV with the supercell's settings. These values leave out spin–orbit coupling, which hardly changes the ground state's gap. Unless it is said below, a deep level stays put while those edges move, so its depth changes by that edge's shift.", "The level (0/−1) is shallow: no deeper state of its hole was found by a search that began in PBEsol, and a hydrogen-like model with a calculated band mass of 0.43 free-electron masses binds it by roughly 0.023 eV. No positive state was found to be stable in the gap (though the crossing (+1/−1) lies only 0.18 eV inside the valence band).", "At a charge of −1, it has 3 P at 1.84 Å and 1 Cu at 2.15 Å, where P had 3 P at 2.18 Å and 1 Cu at 2.26 Å.", "At a charge of +1 it or the atoms near it can rearrange, but the best such structure that was found misses being stable by 0.39 eV where it comes nearest: it has 4 P at 1.90 Å, where P had 3 P at 2.18 Å and 1 Cu at 2.26 Å (of which 1 Cu is now 3.56 Å away), and lies 1.0 Å off the site, and one P atom has moved 0.8 Å towards the defect's site.", "The remaining notes are on the crystal's structure and ground state.", "At its size, the gap in r²SCAN is typically 20 to 40% too narrow, by our tests, and can be under half the real one."]}, "run_times": {"this_property": ["Our DFT code, r²SCAN single point (15 atoms, 50 k-points): 9 s on 4 vCPUs (Intel Xeon Platinum 8488C).", "Our DFT code, HSE06 single point with band energies (15 atoms, 4×4×4 k-mesh, bands at 2 k-points): 75 s on 16 vCPUs (AMD EPYC).", "Our DFT code, r²SCAN single point with band energies (15 atoms, 4×4×4 k-mesh, bands at 4 k-points): 8 s on 4 vCPUs (AMD EPYC).", "Our DFT code, r²SCAN DFPT Γ-point phonons, permittivity and Born charges with their ground state (15 atoms, 108 k-points, 6×6×6 k-mesh for the density and further k-points of its own for the field's response): 2.6 min on 16 vCPUs (AMD EPYC).", "pydefect, finite-size charge corrections, 11 runs: 2 to 3 s each on 4 vCPUs, summing to 31 s.", "Its runs, timed or not, include those on the perfect crystal, and any on an element, but not those behind its hull of competing phases."]}}